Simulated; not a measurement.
{"formula": "Ca4InSn3", "space_group": "Pmm2", "property": "Mössbauer parameters", "of": {"nucleus": "119Sn"}, "method": {"name": "r²SCAN", "program": "dft", "known_error": "In our tests its isomer shifts missed 27 measured ones by 0.12 mm/s on average, and its splittings were typically a quarter off, and too large for tin(II)."}, "notes": ["The parameters are for atoms at rest. Velocities are for the γ ray of 23.87 keV. The splitting has the sign of eQVzz, for the excited level's tabulated quadrupole moment Q of −132 mb (Stone, IAEA, INDC(NDS)-0833, 2021). A site's number counts its element's sites in the structure's order.", "The isomer shift is against CaSnO₃ or SnO₂, from the density at the nucleus by a straight line that is fitted to the measured shifts of 27 sites. How well it ranks similar crystals hasn't been tested.", "Spin–orbit coupling is left out, which can move the gradients at and beside In and Sn. In our tests it moved some heavy elements' by next to nothing, and Bi's in Bi₂Se₃ by over half."], "values": {"sites": {"Sn1": {"isomer_shift_mm_per_s": 1.97, "quadrupole_splitting_mm_per_s": 1.55, "Vzz_1e21_V_per_m2": -17.7, "asymmetry": 0.61, "Vzz_axis": "along b"}, "Sn2": {"isomer_shift_mm_per_s": 1.89, "quadrupole_splitting_mm_per_s": 0.64, "Vzz_1e21_V_per_m2": -7.33, "asymmetry": 0.59, "Vzz_axis": "along b"}, "Sn3": {"isomer_shift_mm_per_s": 1.99, "quadrupole_splitting_mm_per_s": 1.57, "Vzz_1e21_V_per_m2": -18.0, "asymmetry": 0.57, "Vzz_axis": "along b"}}, "mean_isomer_shift_mm_per_s": 1.95}, "structure": {"cell": {"a": 4.46, "b": 4.774, "c": 11.489}, "sites": [["Ca", "1a", 0, 0, 0], ["Ca", "1b", 0, 0.5, 0.501], ["Ca", "1c", 0.5, 0, 0.7313], ["Ca", "1d", 0.5, 0.5, 0.2332], ["In", "1a", 0, 0, 0.2844], ["Sn", "1b", 0, 0.5, 0.7842], ["Sn", "1c", 0.5, 0, 0.4484], ["Sn", "1d", 0.5, 0.5, 0.9487]], "relaxed_in": "r²SCAN", "starting_structure": "a guess, made by putting other elements into a known structure and scaling its cell"}, "ground_state": {"method": "r²SCAN", "program": "dft", "energy_above_hull_meV_per_atom": 0, "magnetic_order": "none"}, "notes_on_the_results": {"notes": ["By Löwdin's projections, Sn1's valence shell holds 1.43 s and 3.18 p electrons, of which the p orbital along the axis of Vzz holds 1.28 electrons, and the two across it 0.95 each on average; Sn2's valence shell holds 1.38 s and 3.29 p electrons, of which the p orbital along the axis of Vzz holds 1.23 electrons, and the two across it 1.03 each on average; Sn3's valence shell holds 1.44 s and 3.16 p electrons, of which the p orbital along the axis of Vzz holds 1.28 electrons, and the two across it 0.94 each on average. These counts move charge from anions to cations, so they compare only between sites with like neighbours, and to about 0.03 electron. In our tests such counts followed large changes of a gradient, but not always those of about 10%. In a few test crystals an s electron was worth about +3.6 mm/s of shift, and a p electron −0.4."]}, "run_times": {"this_property": ["r²SCAN single point with electric field gradients, 2 runs (8 atoms): 10 s (792 k-points) and 15 s (1,560 k-points) on 16 vCPUs (AMD EPYC).", "r²SCAN single point (8 atoms, 336 k-points): 79 s on 4 vCPUs (Intel Xeon).", "Together these used 12 vCPU-minutes."]}}